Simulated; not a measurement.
{"formula": "Ca2IrPtGe4", "space_group": "Amm2", "property": "electric field gradients and quadrupole couplings", "method": {"name": "r²SCAN", "program": "dft", "known_error": "These runs use's own PAW data, which differ from the ground state's."}, "notes": ["The gradients are for atoms at rest. Vzz is the tensor's principal value of largest size. A coupling is the size of eQVzz/h, for the isotope's tabulated quadrupole moment Q (Stone, IAEA, INDC(NDS)-0833, 2021). A site's number counts its element's sites in the structure's order.", "Spin–orbit coupling is left out, which can move the gradients at and beside Ir and Pt. In our tests it moved some heavy elements' by next to nothing, and Bi's in Bi₂Se₃ by over half.", "We haven't compared a gradient at Pt with measurement, so the known error doesn't cover it."], "caution": "Some of these results are doubtful; see the notes after them.", "structure": {"cell": {"a": 6.956, "b": 4.116, "c": 10.781}, "sites": [["Ca", "2a", 0, 0, 0], ["Ca", "2b", 0.5, 0, 0.1388], ["Ir", "2a", 0, 0, 0.2755], ["Pt", "2b", 0.5, 0, 0.8629], ["Ge", "4c", 0.1986, 0, 0.7183], ["Ge", "4c", 0.2936, 0, 0.4186]], "relaxed_in": "r²SCAN", "starting_structure": "a calculated one from the Open Quantum Materials Database"}, "values": {"sites": {"Ca1": {"Vzz_1e21_V_per_m2": -3.05, "asymmetry": 0.75, "isotope": "43Ca", "quadrupole_coupling_size_MHz": 3.01, "highest_NQR_line_MHz": 0.605}, "Ca2": {"Vzz_1e21_V_per_m2": -2.15, "asymmetry": 0.95, "isotope": "43Ca", "quadrupole_coupling_size_MHz": 2.12, "highest_NQR_line_MHz": 0.409}, "Ir": {"Vzz_1e21_V_per_m2": -10.4, "asymmetry": 0.47, "Vzz_axis": "along b", "isotope": "191Ir", "quadrupole_coupling_size_MHz": 206, "highest_NQR_line_MHz": 106}, "Pt": {"Vzz_1e21_V_per_m2": -9.19, "asymmetry": 0.29}, "Ge1": {"Vzz_1e21_V_per_m2": 10.9, "asymmetry": 0.69, "isotope": "73Ge", "quadrupole_coupling_size_MHz": 51.8, "highest_NQR_line_MHz": 8.28}, "Ge2": {"Vzz_1e21_V_per_m2": 7.48, "asymmetry": 0.33, "isotope": "73Ge", "quadrupole_coupling_size_MHz": 35.5, "highest_NQR_line_MHz": 5.86}}}, "ground_state": {"method": "r²SCAN", "program": "dft", "energy_above_hull_meV_per_atom": 64, "magnetic_order": "none"}, "notes_on_the_results": {"notes": ["By Löwdin's projections in the DFT code, Ir's d orbitals hold 8.12 electrons, and dxy + dx²−y² − (dxz + dyz)/2 − dz² is 0.00, with z along the axis of Vzz. These counts move charge from anions to cations, so they compare only between sites with like neighbours, and to about 0.03 electron. A positive imbalance makes Vzz more positive, but uneven p orbitals, which aren't counted, often outweigh it.", "The gradient at Pt is what is left of large parts that cancel.", "The gradient at Ir is less sure than the known error says.", "At Ca1, Ca2, Pt, Ge1 and Ge2, a coarser mesh of k-points may change the gradient by up to a quarter, or by 0.04 × 10²¹ V/m² where it is small.", "Where the asymmetry is near 1, Vzz's sign and axis say little."]}, "run_times": {"this_property": ["r²SCAN single point with electric field gradients (8 atoms, 2,700 k-points): 5.0 min on 4 vCPUs (Intel Xeon).", "r²SCAN single point with electric field gradients on a coarser k-mesh as a check (8 atoms, 1,344 k-points): 96 s on 4 vCPUs (Intel Xeon).", "r²SCAN single point (8 atoms, 576 k-points): 43 s on 4 vCPUs (AMD EPYC).", "Together these used 29 vCPU-minutes."]}}